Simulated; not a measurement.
{"formula": "LiBaCl3", "space_group": "Pm-3m", "property": "Bader charges", "method": {"name": "r²SCAN, with Bader's analysis of the density", "program": "our DFT code", "known_error": "In our tests on over 100 crystals, our DFT code's and VASP's mean charges of an element differed by 0.01 e in the median, and by about 0.3 e at most, in perchlorates, where our DFT code's match a calculation with all the electrons."}, "notes": ["A Bader charge is not an oxidation state: in a salt it's usually smaller, and in an alloy it also counts how the atoms share the space.", "Our own script averages the atoms' charges, and gives any maximum of the density on a bond between two like atoms of a non-metal or metalloid to those atoms.", "The remaining notes are on the crystal's structure and ground state.", "The gap of a halide in r²SCAN is typically 25 to 35% too narrow, by our tests."], "structure": {"cell": {"a": 4.863}, "sites": [["Li", "1a", 0, 0, 0], ["Ba", "1b", 0.5, 0.5, 0.5], ["Cl", "3d", 0.5, 0, 0]], "relaxed_in": "r²SCAN", "starting_structure": "a calculated one from the Alexandria database"}, "values": {"mean_charges_e": {"Li": 0.9, "Ba": 1.67, "Cl": -0.86}, "mean_basin_volumes_Å3": {"Li": 3.2, "Ba": 27.3, "Cl": 28.2}}, "ground_state": {"method": "r²SCAN", "program": "our DFT code", "energy_above_hull_meV_per_atom": 56, "magnetic_order": "none"}, "run_times": {"this_property": ["Our DFT code, r²SCAN single point with Bader charges (5 atoms, 500 k-points): 5 s on 4 vCPUs (Intel Xeon)."]}}